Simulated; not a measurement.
{"series": "Core levels after adsorption of Al(NMe2)3 on bare silicides and aluminides", "what_changes": "the compound", "about": "These values are gathered from the members' own records, and the series may have further members that aren't given here. A pair of members is compared in the methods that have both. The methods disagree on it if two put it in opposite orders, each by more than any stated margin, and it's otherwise too close to tell if one is within that margin. Signs are counted likewise. A percentage is null where the mean size is within the margin. Agreement between methods doesn't show that they're right.", "quantities": [{"quantity": "Al 2p3/2 binding energy from the Fermi level, in eV", "methods_and_checks": ["Plane-wave PAW DFT in VASP 6.6.1, as the difference of total energies with and without a core hole, corrected on a surface for the hole's periodic images. Each functional takes the same structure, which r²SCAN+rVV10 in our DFT code relaxed, mostly from a learned potential's proposal. Each element's binding energies are tied to one measured line, so the functionals' agreement on their size shows little, and it's their changes between members that test them. The runs have a frozen core, and on our test molecules r²SCAN's 2p shifts of Al, Si, P and S were on average 6 to 7% larger than all-electron PySCF's, by up to 0.6 eV, and some metals' were off by as large a share or more. A small shift whose initial- and final-state parts nearly cancel can be off by a larger one. A member with unlike atoms of an element gives the sort that its note names. Unless the quantity names an element, that atom can be of another element from one member to the next, as the one that binds comes first. Outside metals each face has its own zero, its vacuum level, so a change of binding energy between faces includes that of their potentials, and spectra wouldn't show it as it stands. Members can differ in their site and coverage, and their own records have the known errors."], "members": [{"member": "bare CoSi₂(111), ending in a Si–Co–Si trilayer", "note": "2p3/2 of Al in Al(NMe2)3, bonded to 3 N, and to Co of the surface; its sort is unchecked against measurements", "r²SCAN": 73.21, "RPBE": 73.25, "PBEsol": 73.14}, {"member": "bare NiAl(110)", "note": "2p3/2 of Al in Al(NMe2)3, bonded to 3 N, and to Ni of the surface; its sort is unchecked against measurements", "r²SCAN": 72.92, "RPBE": 72.96, "PBEsol": 72.86}, {"member": "bare RuAl(110)", "note": "2p3/2 of Al in Al(NMe2)3, bonded to 3 N, and to 2 Ru and Al of the surface; its sort is unchecked against measurements", "r²SCAN": 73.31, "RPBE": 73.34, "PBEsol": 73.25}], "agreement": {"margin": 0.1, "all methods": {"on_each_member's_sign": {"agree": 3, "disagree": 0}, "on_each_pair's_order": {"agree": 2, "disagree": 0, "too_close_to_tell": 1}}, "RPBE against r²SCAN": {"on_each_member's_sign": {"agree": 3, "disagree": 0}, "on_each_pair's_order": {"agree": 2, "disagree": 0, "too_close_to_tell": 1}, "mean_difference": 0.0367, "mean_absolute_difference_as_percent_of_the_mean_size": 0.1, "mean_absolute_difference_in_changes_between_members_as_percent_of_their_mean_size": 2.6}, "PBEsol against r²SCAN": {"on_each_member's_sign": {"agree": 3, "disagree": 0}, "on_each_pair's_order": {"agree": 2, "disagree": 0, "too_close_to_tell": 1}, "mean_difference": -0.0633, "mean_absolute_difference_as_percent_of_the_mean_size": 0.1, "mean_absolute_difference_in_changes_between_members_as_percent_of_their_mean_size": 2.6}}}, {"quantity": "shift from free Al(NMe2)3's Al bonded to 3 N, in eV", "methods_and_checks": ["Plane-wave PAW DFT in VASP 6.6.1, as the difference of total energies with and without a core hole, corrected on a surface for the hole's periodic images. Each functional takes the same structure, which r²SCAN+rVV10 in our DFT code relaxed, mostly from a learned potential's proposal. Each element's binding energies are tied to one measured line, so the functionals' agreement on their size shows little, and it's their changes between members that test them. The runs have a frozen core, and on our test molecules r²SCAN's 2p shifts of Al, Si, P and S were on average 6 to 7% larger than all-electron PySCF's, by up to 0.6 eV, and some metals' were off by as large a share or more. A small shift whose initial- and final-state parts nearly cancel can be off by a larger one. A member with unlike atoms of an element gives the sort that its note names. Unless the quantity names an element, that atom can be of another element from one member to the next, as the one that binds comes first. Outside metals each face has its own zero, its vacuum level, so a change of binding energy between faces includes that of their potentials, and spectra wouldn't show it as it stands. Members can differ in their site and coverage, and their own records have the known errors."], "members": [{"member": "bare CoSi₂(111), ending in a Si–Co–Si trilayer", "note": "2p3/2 of Al in Al(NMe2)3, bonded to 3 N, and to Co of the surface; counted from free Al(NMe2)3's Al bonded to 3 N; its sort is unchecked against measurements", "r²SCAN": -0.17, "RPBE": -0.29, "PBEsol": -0.21}, {"member": "bare NiAl(110)", "note": "2p3/2 of Al in Al(NMe2)3, bonded to 3 N, and to Ni of the surface; counted from free Al(NMe2)3's Al bonded to 3 N; its sort is unchecked against measurements", "r²SCAN": -0.93, "RPBE": -1.02, "PBEsol": -0.89}, {"member": "bare RuAl(110)", "note": "2p3/2 of Al in Al(NMe2)3, bonded to 3 N, and to 2 Ru and Al of the surface; counted from free Al(NMe2)3's Al bonded to 3 N; its sort is unchecked against measurements", "r²SCAN": -0.62, "RPBE": -0.68, "PBEsol": -0.51}], "agreement": {"margin": 0.1, "all methods": {"on_each_member's_sign": {"agree": 3, "disagree": 0}, "on_each_pair's_order": {"agree": 3, "disagree": 0}}, "RPBE against r²SCAN": {"on_each_member's_sign": {"agree": 3, "disagree": 0}, "on_each_pair's_order": {"agree": 3, "disagree": 0}, "mean_difference": -0.09, "mean_absolute_difference_as_percent_of_the_mean_size": 15.7, "mean_absolute_difference_in_changes_between_members_as_percent_of_their_mean_size": 7.9}, "PBEsol against r²SCAN": {"on_each_member's_sign": {"agree": 3, "disagree": 0}, "on_each_pair's_order": {"agree": 3, "disagree": 0}, "mean_difference": 0.0367, "mean_absolute_difference_as_percent_of_the_mean_size": 11.0, "mean_absolute_difference_in_changes_between_members_as_percent_of_their_mean_size": 19.7}}}, {"quantity": "N 1s binding energy from the Fermi level, in eV", "methods_and_checks": ["Plane-wave PAW DFT in VASP 6.6.1, as the difference of total energies with and without a core hole, corrected on a surface for the hole's periodic images. Each functional takes the same structure, which r²SCAN+rVV10 in our DFT code relaxed, mostly from a learned potential's proposal. Each element's binding energies are tied to one measured line, so the functionals' agreement on their size shows little, and it's their changes between members that test them. The runs have a frozen core, and on our test molecules r²SCAN's 2p shifts of Al, Si, P and S were on average 6 to 7% larger than all-electron PySCF's, by up to 0.6 eV, and some metals' were off by as large a share or more. A small shift whose initial- and final-state parts nearly cancel can be off by a larger one. A member with unlike atoms of an element gives the sort that its note names. Unless the quantity names an element, that atom can be of another element from one member to the next, as the one that binds comes first. Outside metals each face has its own zero, its vacuum level, so a change of binding energy between faces includes that of their potentials, and spectra wouldn't show it as it stands. Members can differ in their site and coverage, and their own records have the known errors."], "members": [{"member": "bare CoSi₂(111), ending in a Si–Co–Si trilayer", "note": "1s of N in Al(NMe2)3, bonded to 2 C and Al, and to Si of the surface; its sort is unchecked against measurements", "r²SCAN": 398.97, "RPBE": 399.0, "PBEsol": 399.14}, {"member": "bare NiAl(110)", "note": "1s of N in Al(NMe2)3, bonded to 2 C and Al, and to Al of the surface; its sort is unchecked against measurements", "r²SCAN": 398.49, "RPBE": 398.52, "PBEsol": 398.66}, {"member": "bare RuAl(110)", "note": "1s of N in Al(NMe2)3, bonded to 2 C and Al, and to Ru of the surface; its sort is unchecked against measurements", "r²SCAN": 398.56, "RPBE": 398.6, "PBEsol": 398.77}], "agreement": {"margin": 0.1, "all methods": {"on_each_member's_sign": {"agree": 3, "disagree": 0}, "on_each_pair's_order": {"agree": 2, "disagree": 0, "too_close_to_tell": 1}}, "RPBE against r²SCAN": {"on_each_member's_sign": {"agree": 3, "disagree": 0}, "on_each_pair's_order": {"agree": 2, "disagree": 0, "too_close_to_tell": 1}, "mean_difference": 0.0333, "mean_absolute_difference_as_percent_of_the_mean_size": 0.0, "mean_absolute_difference_in_changes_between_members_as_percent_of_their_mean_size": 2.1}, "PBEsol against r²SCAN": {"on_each_member's_sign": {"agree": 3, "disagree": 0}, "on_each_pair's_order": {"agree": 2, "disagree": 0, "too_close_to_tell": 1}, "mean_difference": 0.183, "mean_absolute_difference_as_percent_of_the_mean_size": 0.0, "mean_absolute_difference_in_changes_between_members_as_percent_of_their_mean_size": 8.3}}}, {"quantity": "shift from free Al(NMe2)3's N bonded to 2 C and Al, in eV", "methods_and_checks": ["Plane-wave PAW DFT in VASP 6.6.1, as the difference of total energies with and without a core hole, corrected on a surface for the hole's periodic images. Each functional takes the same structure, which r²SCAN+rVV10 in our DFT code relaxed, mostly from a learned potential's proposal. Each element's binding energies are tied to one measured line, so the functionals' agreement on their size shows little, and it's their changes between members that test them. The runs have a frozen core, and on our test molecules r²SCAN's 2p shifts of Al, Si, P and S were on average 6 to 7% larger than all-electron PySCF's, by up to 0.6 eV, and some metals' were off by as large a share or more. A small shift whose initial- and final-state parts nearly cancel can be off by a larger one. A member with unlike atoms of an element gives the sort that its note names. Unless the quantity names an element, that atom can be of another element from one member to the next, as the one that binds comes first. Outside metals each face has its own zero, its vacuum level, so a change of binding energy between faces includes that of their potentials, and spectra wouldn't show it as it stands. Members can differ in their site and coverage, and their own records have the known errors."], "members": [{"member": "bare CoSi₂(111), ending in a Si–Co–Si trilayer", "note": "1s of N in Al(NMe2)3, bonded to 2 C and Al, and to Si of the surface; counted from free Al(NMe2)3's N bonded to 2 C and Al; its sort is unchecked against measurements", "r²SCAN": 0.82, "RPBE": 0.68, "PBEsol": 0.74}, {"member": "bare NiAl(110)", "note": "1s of N in Al(NMe2)3, bonded to 2 C and Al, and to Al of the surface; counted from free Al(NMe2)3's N bonded to 2 C and Al; its sort is unchecked against measurements", "r²SCAN": -0.12, "RPBE": -0.23, "PBEsol": -0.12}, {"member": "bare RuAl(110)", "note": "1s of N in Al(NMe2)3, bonded to 2 C and Al, and to Ru of the surface; counted from free Al(NMe2)3's N bonded to 2 C and Al; its sort is unchecked against measurements", "r²SCAN": -0.13, "RPBE": -0.19, "PBEsol": -0.03}], "agreement": {"margin": 0.1, "all methods": {"on_each_member's_sign": {"agree": 2, "disagree": 0, "too_close_to_tell": 1}, "on_each_pair's_order": {"agree": 2, "disagree": 0, "too_close_to_tell": 1}}, "RPBE against r²SCAN": {"on_each_member's_sign": {"agree": 3, "disagree": 0}, "on_each_pair's_order": {"agree": 2, "disagree": 0, "too_close_to_tell": 1}, "mean_difference": -0.103, "mean_absolute_difference_as_percent_of_the_mean_size": 29.0, "mean_absolute_difference_in_changes_between_members_as_percent_of_their_mean_size": 8.4}, "PBEsol against r²SCAN": {"on_each_member's_sign": {"agree": 2, "disagree": 0, "too_close_to_tell": 1}, "on_each_pair's_order": {"agree": 2, "disagree": 0, "too_close_to_tell": 1}, "mean_difference": 0.00667, "mean_absolute_difference_as_percent_of_the_mean_size": 16.8, "mean_absolute_difference_in_changes_between_members_as_percent_of_their_mean_size": 18.9}}}, {"quantity": "C 1s binding energy from the Fermi level, in eV", "methods_and_checks": ["Plane-wave PAW DFT in VASP 6.6.1, as the difference of total energies with and without a core hole, corrected on a surface for the hole's periodic images. Each functional takes the same structure, which r²SCAN+rVV10 in our DFT code relaxed, mostly from a learned potential's proposal. Each element's binding energies are tied to one measured line, so the functionals' agreement on their size shows little, and it's their changes between members that test them. The runs have a frozen core, and on our test molecules r²SCAN's 2p shifts of Al, Si, P and S were on average 6 to 7% larger than all-electron PySCF's, by up to 0.6 eV, and some metals' were off by as large a share or more. A small shift whose initial- and final-state parts nearly cancel can be off by a larger one. A member with unlike atoms of an element gives the sort that its note names. Unless the quantity names an element, that atom can be of another element from one member to the next, as the one that binds comes first. Outside metals each face has its own zero, its vacuum level, so a change of binding energy between faces includes that of their potentials, and spectra wouldn't show it as it stands. Members can differ in their site and coverage, and their own records have the known errors."], "members": [{"member": "bare CoSi₂(111), ending in a Si–Co–Si trilayer", "note": "1s of C in Al(NMe2)3, bonded to 3 H and N; the mean of 1 at 285.14 and 5 at 285.43 in r²SCAN; its own record has a doubt; its sort is unchecked against measurements. With a hole in every cell the work function is under 2 eV, so the species probably draws too many electrons.", "r²SCAN": 285.38, "RPBE": 285.41, "PBEsol": 285.38}, {"member": "bare NiAl(110)", "note": "1s of C in Al(NMe2)3, bonded to 3 H and N; the mean of 1 at 285.04 and 5 at 285.38 in r²SCAN; its own record has a doubt; its sort is unchecked against measurements. With a hole in every cell the work function is under 2 eV, so the species probably draws too many electrons.", "r²SCAN": 285.32, "RPBE": 285.33, "PBEsol": 285.3}, {"member": "bare RuAl(110)", "note": "1s of C in Al(NMe2)3, bonded to 3 H and N; its sort is unchecked against measurements", "r²SCAN": 285.47, "RPBE": 285.46, "PBEsol": 285.43}], "agreement": {"margin": 0.1, "all methods": {"on_each_member's_sign": {"agree": 3, "disagree": 0}, "on_each_pair's_order": {"agree": 1, "disagree": 0, "too_close_to_tell": 2}}, "RPBE against r²SCAN": {"on_each_member's_sign": {"agree": 3, "disagree": 0}, "on_each_pair's_order": {"agree": 1, "disagree": 0, "too_close_to_tell": 2}, "mean_difference": 0.01, "mean_absolute_difference_as_percent_of_the_mean_size": 0.0, "mean_absolute_difference_in_changes_between_members_as_percent_of_their_mean_size": 26.7}, "PBEsol against r²SCAN": {"on_each_member's_sign": {"agree": 3, "disagree": 0}, "on_each_pair's_order": {"agree": 1, "disagree": 0, "too_close_to_tell": 2}, "mean_difference": -0.02, "mean_absolute_difference_as_percent_of_the_mean_size": 0.0, "mean_absolute_difference_in_changes_between_members_as_percent_of_their_mean_size": 26.7}}}, {"quantity": "shift from free Al(NMe2)3's C bonded to 3 H and N, in eV", "methods_and_checks": ["Plane-wave PAW DFT in VASP 6.6.1, as the difference of total energies with and without a core hole, corrected on a surface for the hole's periodic images. Each functional takes the same structure, which r²SCAN+rVV10 in our DFT code relaxed, mostly from a learned potential's proposal. Each element's binding energies are tied to one measured line, so the functionals' agreement on their size shows little, and it's their changes between members that test them. The runs have a frozen core, and on our test molecules r²SCAN's 2p shifts of Al, Si, P and S were on average 6 to 7% larger than all-electron PySCF's, by up to 0.6 eV, and some metals' were off by as large a share or more. A small shift whose initial- and final-state parts nearly cancel can be off by a larger one. A member with unlike atoms of an element gives the sort that its note names. Unless the quantity names an element, that atom can be of another element from one member to the next, as the one that binds comes first. Outside metals each face has its own zero, its vacuum level, so a change of binding energy between faces includes that of their potentials, and spectra wouldn't show it as it stands. Members can differ in their site and coverage, and their own records have the known errors."], "members": [{"member": "bare CoSi₂(111), ending in a Si–Co–Si trilayer", "note": "1s of C in Al(NMe2)3, bonded to 3 H and N; the mean of 1 at -0.62 and 5 at -0.33 in r²SCAN; counted from free Al(NMe2)3's C bonded to 3 H and N; its own record has a doubt; its sort is unchecked against measurements. With a hole in every cell the work function is under 2 eV, so the species probably draws too many electrons.", "r²SCAN": -0.38, "RPBE": -0.5, "PBEsol": -0.45}, {"member": "bare NiAl(110)", "note": "1s of C in Al(NMe2)3, bonded to 3 H and N; the mean of 1 at -1.18 and 5 at -0.84 in r²SCAN; counted from free Al(NMe2)3's C bonded to 3 H and N; its own record has a doubt; its sort is unchecked against measurements. With a hole in every cell the work function is under 2 eV, so the species probably draws too many electrons.", "r²SCAN": -0.9, "RPBE": -1.02, "PBEsol": -0.93}, {"member": "bare RuAl(110)", "note": "1s of C in Al(NMe2)3, bonded to 3 H and N; counted from free Al(NMe2)3's C bonded to 3 H and N; its sort is unchecked against measurements", "r²SCAN": -0.83, "RPBE": -0.93, "PBEsol": -0.8}], "agreement": {"margin": 0.1, "all methods": {"on_each_member's_sign": {"agree": 3, "disagree": 0}, "on_each_pair's_order": {"agree": 2, "disagree": 0, "too_close_to_tell": 1}}, "RPBE against r²SCAN": {"on_each_member's_sign": {"agree": 3, "disagree": 0}, "on_each_pair's_order": {"agree": 2, "disagree": 0, "too_close_to_tell": 1}, "mean_difference": -0.113, "mean_absolute_difference_as_percent_of_the_mean_size": 16.1, "mean_absolute_difference_in_changes_between_members_as_percent_of_their_mean_size": 3.8}, "PBEsol against r²SCAN": {"on_each_member's_sign": {"agree": 3, "disagree": 0}, "on_each_pair's_order": {"agree": 2, "disagree": 0, "too_close_to_tell": 1}, "mean_difference": -0.0233, "mean_absolute_difference_as_percent_of_the_mean_size": 6.2, "mean_absolute_difference_in_changes_between_members_as_percent_of_their_mean_size": 19.2}}}, {"quantity": "shift from the substrate's own line, of a surface atom that the species has changed, in eV", "methods_and_checks": ["Plane-wave PAW DFT in VASP 6.6.1, as the difference of total energies with and without a core hole, corrected on a surface for the hole's periodic images. Each functional takes the same structure, which r²SCAN+rVV10 in our DFT code relaxed, mostly from a learned potential's proposal. Each element's binding energies are tied to one measured line, so the functionals' agreement on their size shows little, and it's their changes between members that test them. The runs have a frozen core, and on our test molecules r²SCAN's 2p shifts of Al, Si, P and S were on average 6 to 7% larger than all-electron PySCF's, by up to 0.6 eV, and some metals' were off by as large a share or more. A small shift whose initial- and final-state parts nearly cancel can be off by a larger one. A member with unlike atoms of an element gives the sort that its note names. Unless the quantity names an element, that atom can be of another element from one member to the next, as the one that binds comes first. Outside metals each face has its own zero, its vacuum level, so a change of binding energy between faces includes that of their potentials, and spectra wouldn't show it as it stands. Members can differ in their site and coverage, and their own records have the known errors."], "members": [{"member": "bare CoSi₂(111), ending in a Si–Co–Si trilayer", "note": "2p3/2 of surface Co bonded to 7 Si, and to Al of the species; its sort is unchecked against measurements", "r²SCAN": 0.03, "RPBE": 0.02, "PBEsol": 0.02}, {"member": "bare NiAl(110)", "note": "2p3/2 of surface Ni bonded to 6 Al and 4 Ni, and to Al of the species; its sort is unchecked against measurements", "r²SCAN": 0.24, "RPBE": 0.2, "PBEsol": 0.17}, {"member": "bare RuAl(110)", "note": "3d5/2 of surface Ru bonded to 6 Al and 4 Ru, and to N and Al of the species; its sort is unchecked against measurements", "r²SCAN": 0.29, "RPBE": 0.26, "PBEsol": 0.27}], "agreement": {"margin": 0.1, "all methods": {"on_each_member's_sign": {"agree": 2, "disagree": 0, "too_close_to_tell": 1}, "on_each_pair's_order": {"agree": 2, "disagree": 0, "too_close_to_tell": 1}}, "RPBE against r²SCAN": {"on_each_member's_sign": {"agree": 2, "disagree": 0, "too_close_to_tell": 1}, "on_each_pair's_order": {"agree": 2, "disagree": 0, "too_close_to_tell": 1}, "mean_difference": -0.0267, "mean_absolute_difference_as_percent_of_the_mean_size": 14.3, "mean_absolute_difference_in_changes_between_members_as_percent_of_their_mean_size": 11.5}, "PBEsol against r²SCAN": {"on_each_member's_sign": {"agree": 2, "disagree": 0, "too_close_to_tell": 1}, "on_each_pair's_order": {"agree": 2, "disagree": 0, "too_close_to_tell": 1}, "mean_difference": -0.0333, "mean_absolute_difference_as_percent_of_the_mean_size": 17.9, "mean_absolute_difference_in_changes_between_members_as_percent_of_their_mean_size": 23.1}}}]}